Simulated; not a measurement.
{"formula": "Ca2Pd4Sb3", "space_group": "Cmce", "property": "Mössbauer parameters", "of": {"nucleus": "121Sb"}, "method": {"name": "r²SCAN", "program": "dft", "known_error": "In our tests its isomer shifts missed 16 measured ones by 0.5 mm/s on average, and its quadrupole couplings missed 83 measured ones of various elements, three of them Sb's, by 10% in the median."}, "notes": ["The parameters are for atoms at rest. Velocities are for the γ ray of 37.13 keV. The coupling is eQVzz, for the ground level's tabulated quadrupole moment Q of −543 mb (Stone, IAEA, INDC(NDS)-0833, 2021). A site's number counts its element's sites in the structure's order.", "The isomer shift is against InSb, from the density at the nucleus by a straight line that is fitted to the measured shifts of 16 sites. In our tests that line put InSb itself at +0.47 mm/s, and not at zero. How well it ranks similar crystals hasn't been tested.", "Spin–orbit coupling is left out, which can move the gradients at and beside Sb. In our tests it moved some heavy elements' by next to nothing, and Bi's in Bi₂Se₃ by over half.", "Where the asymmetry is near 1, the signs and Vzz's axis say little."], "caution": "Some of these results are doubtful; see the notes after them.", "values": {"sites": {"Sb1": {"isomer_shift_mm_per_s": 2.41, "quadrupole_coupling_mm_per_s": 1.17, "Vzz_1e21_V_per_m2": -2.67, "asymmetry": 0.08, "Vzz_axis": "at 43° to its shortest bond (to Pd)"}, "Sb2": {"isomer_shift_mm_per_s": -0.49, "quadrupole_coupling_mm_per_s": 7.54, "Vzz_1e21_V_per_m2": 17.2, "asymmetry": 1.0}}, "mean_isomer_shift_mm_per_s": 0.47}, "structure": {"cell": {"a": 6.245, "b": 16.228, "c": 7.447}, "sites": [["Ca", "8f", 0, 0.1003, 0.4066], ["Pd", "8e", 0.25, 0.4282, 0.25], ["Pd", "8f", 0, 0.1691, 0.0113], ["Sb", "4a", 0, 0, 0], ["Sb", "8e", 0.25, 0.2584, 0.25]], "relaxed_in": "r²SCAN", "starting_structure": "a calculated one from the Alexandria database"}, "ground_state": {"method": "r²SCAN", "program": "dft", "energy_above_hull_meV_per_atom": 67, "magnetic_order": "none"}, "notes_on_the_results": {"notes": ["At Sb1, a coarser mesh of k-points changes the quadrupole coupling by 0.06 mm/s.", "At Sb2 the asymmetry is so near 1 that the quadrupole coupling and Vzz have no sign.", "By Löwdin's projections, Sb1's valence shell holds 1.51 s and 3.74 p electrons, of which the p orbital along the axis of Vzz holds 1.22 electrons, and the two across it 1.26 each on average; Sb2's valence shell holds 1.65 s and 3.48 p electrons, of which the p orbital along the axis of Vzz holds 1.30 electrons, and the two across it 1.09 each on average. These counts move charge from anions to cations, so they compare only between sites with like neighbours, and to about 0.03 electron. In our tests such counts followed large changes of a gradient, but not always those of about 10%. In a few test crystals an s electron was worth about −19 mm/s of shift, and a p electron +1."]}, "run_times": {"this_property": ["r²SCAN single point with electric field gradients, 2 runs (18 atoms): 24 s (240 k-points) and 29 s (480 k-points) on 16 vCPUs (Intel Xeon).", "r²SCAN single point (18 atoms, 240 k-points): 35 s on 16 vCPUs (Intel Xeon).", "Together these used 23 vCPU-minutes."]}}